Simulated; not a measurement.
{"what": "The passage of one N atom through graphene with a six-atom hole (one ring) whose 6 rim atoms are replaced by O.", "series": ["Non-metal atoms through graphene with a six-atom hole (one ring) whose 6 rim atoms are replaced by O (the atom changes)", "N atoms through openings in graphene (the opening changes)"], "method": "Plane-wave PAW DFT in VASP 6.6.1, with Gaussian smearing of 0.05 eV, and a correction of the energy for the cell's dipole. Structures, and every value that names no other method, are from r²SCAN+rVV10 on a shifted 2×2 k-mesh, at its own lattice constant. Structures, paths and vibrations are on quicker settings (450 eV, coarser grids and softer datasets), and the values under energies are single points at 500 eV. At each minimum and top the next lower total moment was tried too. So was the next higher, if the free guest and the empty sheet have that much, if moments were opposed, or if the gap for turning a spin was under 1.2 eV. Where a low-lying state had two or more unpaired electrons on separate atoms, one start with those opposed was tried as well. The values of HSE06+D3(BJ), rev-vdW-DF2, RPBE+D3(0) are single points at those structures, from r²SCAN+rVV10's lowest spin state and any of another total within 0.4 eV, and not their own minima or saddles. D3 is added by the library dftd3, with no three-body term. Each value under energies includes the change that r²SCAN+rVV10 gave on a shifted 4×4 k-mesh. The periodic cell is neutral, with one guest, and the sheet free-standing, with no substrate or field. Spin is collinear, with no spin–orbit coupling. Energies are static, with no zero-point or thermal terms, except where they say so.", "search": "The learned potential PET-MAD-S 1.6 proposed the structures: it dropped the atom on up to ten spots of each face (or of one, where they're alike) and put it at 16 random places in the sheet, all within 3.4 Å of the defect's middle, and relaxed 2 ways through, of which 1 had its minima relaxed in DFT. The minima and tops given here were then relaxed in r²SCAN+rVV10, with every atom free and the cell fixed, by our own optimiser. A hop's images were roughly relaxed across it, each with a spring to its proposed place, and its saddle was then converged with no spring. A saddle's order was tested only in the guest's own vibrations. The atom was also dropped into the widest channel in r²SCAN+rVV10 itself, and straight over the potential's best landing if that lay within the sheet and no other drop had reached it. The potential disfavours an unbonded atom, so DFT also followed the way straight through the widest channel. The potential's ways were then considered only if that had a barrier of over 0.3 eV, and without their hops to or from minima over its top. The path is the lowest over all those hops, which may be joined through copies by symmetry. Hops that looked far lower than the highest weren't climbed. No path was tried on which the atom stays behind in place of one of the sheet's, or carries one away, so a lower route may exist.", "lab_check": "This kind missed its only measured barrier: r²SCAN+rVV10 gives 4.2 eV for H through flat graphene, four times the 1.0 eV that one lab infers for it (Sun et al., arXiv:1912.09220), perhaps of another process. H's binding to graphene is within 3% of a value inferred from its lifetime on graphite, and Si's bond in graphene's vacancy within 4% of its imaged length. Six of seven observed sites or moments are right. The exception is H on h-BN, which is seen on B in a thin film, and here rests unbonded. Nothing is checked for the chalcogenides, or for a barrier at a defect.", "known_errors": "The search can miss a lower path or minimum. Two random cases that were searched again, harder and from another seed, gave the same within 1 meV, which is too few to say how often. The cell's size is still untested for atoms. The other functionals are at the main one's lattice constant, so part of their spread is strain. In graphene and h-BN, RPBE gains about 0.8 eV for each Å by which the sheet's bonds lengthen in all, which can be most of a low barrier, and rev-vdW-DF2 a third of that. ", "definitions": "A minimum counts if the guest has pulled none of the sheet's atoms from its place and lies within 4.2 Å of the defect's axis, or else only where no other was found. A landing is the lowest such one that an atom dropped from that side relaxed into, which can lie within the sheet, or any lower one on the paths at over 0.5 Å from the middle on that side, if the way from there has the same top. A barrier is the path's top over that landing, so it leaves out the energy to get away again afterwards. The binding energy is the free atom's and the empty sheet's, less that of the deepest minimum that counts, which needn't lie on the path. A height is over the sheet's middle plane, as that lies about the atom. ", "empty_sheet": {"cell": "C60O6", "lattice_constant_A": 2.456, "faces_are_alike": true, "widest_straight_channel_radius_to_the_nuclei_A": 2.82, "buckling_A": 0.0, "cell_moment_muB": 0, "about": "It was relaxed from the lowest form that an earlier search, in our DFT code, had found from starts near the plain cut. One whose atoms have hopped to other sites could be lower.", "largest_move_as_the_opening_relaxed_A": 0.04}, "free_atom_moment_muB": {"r²SCAN+rVV10": 3.0, "HSE06+D3(BJ)": 3.0, "rev-vdW-DF2": 3.0, "RPBE+D3(0)": 3.0}, "outcome": "In r²SCAN+rVV10 the top lies 1.5 eV under the free atom, so the barrier and any rate are only those of moving between two bound sites, and not of getting free. In r²SCAN+rVV10 the opening holds the atom 2.5 eV more tightly than the perfect sheet's face does, so getting away costs more than passing.", "energies": {"barrier_from_above_eV": {"r²SCAN+rVV10": 0.44, "HSE06+D3(BJ)": 0.45, "rev-vdW-DF2": 0.39, "RPBE+D3(0)": 0.38}, "top_over_the_free_atom_eV": {"r²SCAN+rVV10": -1.54, "HSE06+D3(BJ)": -1.53, "rev-vdW-DF2": -1.92, "RPBE+D3(0)": -1.59}, "top_over_the_deepest_minimum_eV": {"r²SCAN+rVV10": 1.46, "HSE06+D3(BJ)": 1.47, "rev-vdW-DF2": 1.39, "RPBE+D3(0)": 1.49}, "deepest_minimum_over_half_a_molecule_of_N₂_eV": {"r²SCAN+rVV10": 1.78, "HSE06+D3(BJ)": 1.87, "rev-vdW-DF2": 1.8, "RPBE+D3(0)": 1.94}, "top_over_half_a_molecule_of_N₂_eV": {"r²SCAN+rVV10": 3.23, "HSE06+D3(BJ)": 3.34, "rev-vdW-DF2": 3.19, "RPBE+D3(0)": 3.44}, "deepest_minimum_over_an_adatom_on_the_perfect_sheet_eV": {"r²SCAN+rVV10": -2.54, "HSE06+D3(BJ)": -2.59, "rev-vdW-DF2": -2.53, "RPBE+D3(0)": -2.44}, "top_over_an_adatom_on_the_perfect_sheet_eV": {"r²SCAN+rVV10": -1.09, "HSE06+D3(BJ)": -1.12, "rev-vdW-DF2": -1.14, "RPBE+D3(0)": -0.94}}, "the_guest's_vibrations_per_cm": {"about": "Harmonic, and negative where imaginary. The sheet is held still, so the top's lowest, which is taken as the one along the path, can be real. Those under about 100, or 200 for H, are within the noise.", "at_the_landing_from_above": [437, 782, 1056], "at_the_top": [340, 748, 1224]}, "what_zero_point_energy_would_add_to_the_barrier_eV": -0.02, "rates": {"about": "Passages a second of an atom at the upper landing, by harmonic transition-state theory with no tunnelling: the prefactor times exp(−barrier/kT). The prefactor has only the guest's own vibrations and zero-point energy, with the sheet held still and soft or imaginary modes taken as at least 50 cm⁻¹, so it's rough, by a factor of ten or more. It leaves out getting away on the far side, and the atom's leaving, pairing or etching the sheet by easier ways.", "at_25_C": {"log10_of_the_prefactor_per_s": 13.1, "log10_of_the_rate_per_s": {"r²SCAN+rVV10": 5.6, "HSE06+D3(BJ)": 5.4, "rev-vdW-DF2": 6.5, "RPBE+D3(0)": 6.6}, "spread_in_decades": 1.2}, "at_400_C": {"log10_of_the_prefactor_per_s": 13.1, "log10_of_the_rate_per_s": {"r²SCAN+rVV10": 9.8, "HSE06+D3(BJ)": 9.7, "rev-vdW-DF2": 10.1, "RPBE+D3(0)": 10.2}, "spread_in_decades": 0.5}}, "landing_from_above": {"height_A": 1.12, "nearest_neighbours_A": {"C": [1.33, 1.33]}, "moment_in_the_guest's_paw_sphere_muB": 0.12, "guest_bader_charge_e": -1.36, "largest_move_of_a_sheet_atom_A": 0.96, "sheet_bonds_opened": ["C–C from 1.41 to 2.10 Å"], "cell_moment_muB": {"r²SCAN+rVV10": 0.99, "HSE06+D3(BJ)": 1.0, "rev-vdW-DF2": 0.0, "RPBE+D3(0)": 0.0}}, "deepest_minimum": {"height_A": -0.17, "nearest_neighbours_A": {"C": [1.32, 1.4]}, "moment_in_the_guest's_paw_sphere_muB": 0.22, "guest_bader_charge_e": -1.16, "largest_move_of_a_sheet_atom_A": 2.38, "sheet_bonds_opened": ["C–O from 1.39 to 3.42 Å"], "sheet_bonds_made": ["C–O from 2.43 to 1.41 Å"], "cell_moment_muB": {"r²SCAN+rVV10": 1.0, "HSE06+D3(BJ)": 1.0, "rev-vdW-DF2": 1.0, "RPBE+D3(0)": 1.0}}, "top_of_the_path": {"height_A": 0.58, "nearest_neighbours_A": {"C": [1.3, 1.3]}, "moment_in_the_guest's_paw_sphere_muB": 0.0, "guest_bader_charge_e": -1.41, "largest_move_of_a_sheet_atom_A": 1.44, "sheet_bonds_opened": ["C–C from 1.41 to 2.26 Å"], "cell_moment_muB": {"r²SCAN+rVV10": 0.0, "HSE06+D3(BJ)": 1.0, "rev-vdW-DF2": 0.0, "RPBE+D3(0)": 0.0}, "about_the_moments": "On so coarse a k-mesh a hybrid can give a sheet with little or no gap a false moment.", "energy_of_deforming_the_sheet_alone_eV": 6.0}, "held_in_the_widest_channel": {"about": "In r²SCAN+rVV10 on the quicker settings, with the atom held at the height at which that is narrowest, and all else roughly relaxed on a spring. It needn't be a minimum or a saddle.", "over_the_free_atom_eV": 0.02}, "path": {"about": "From above to below, in r²SCAN+rVV10 on the quicker settings and the coarser mesh. Energies count from the landing from above, and the images' include the smearing's entropy. Images are only roughly relaxed, on springs, and can lie a few per cent over a saddle. Of two humps in a hop that mirror each other only one was climbed.", "steps": [{"minimum_eV": 0.13, "height_A": 1.39, "nearest_neighbours_A": {"C": [1.42, 1.42]}}, {"hop": "climbed", "top_eV": 0.4, "images_height_A": [1.39, 1.08, 0.91, 0.58, 0.29, 0.0], "images_eV": [0.13, 0.01, 0.2, 0.4, 0.19, 0.1], "images_cell_moment_muB": [1.0, 1.0, 1.0, 0.0, 1.0, 1.0], "its_dips_relaxed": [{"minimum_eV": 0.0, "height_A": 1.12, "nearest_neighbours_A": {"C": [1.33, 1.33]}}]}, {"minimum_eV": 0.1, "height_A": 0.0, "nearest_neighbours_A": {"C": [1.29, 1.29]}}, {"hop": "a copy of another by symmetry", "top_eV": 0.4, "images_height_A": [-0.0, -0.29, -0.58, -0.91, -1.08, -1.39], "images_eV": [0.1, 0.19, 0.4, 0.2, 0.01, 0.13], "images_cell_moment_muB": [1.0, 1.0, 0.0, 1.0, 1.0, 1.0], "its_dips_relaxed": [{"minimum_eV": 0.0, "height_A": -1.12, "nearest_neighbours_A": {"C": [1.33, 1.33]}}]}, {"minimum_eV": 0.13, "height_A": -1.39, "nearest_neighbours_A": {"C": [1.42, 1.42]}}], "crosses_this_far_from_the_axis_A": 2.9}, "structures": {"about": "Cartesian positions in Å, from r²SCAN+rVV10, of the guest and then of 24 of the sheet's atoms about its way.", "cell": [[14.737, 0.0, 0.0], [-7.368, 12.762, 0.0], [0.0, 0.0, 14.0]], "empty": ["O 0.00 2.82 0.00", "C 2.43 -2.81 0.00", "C 3.66 -3.53 0.00", "O 2.45 -1.41 0.00", "O 2.45 1.41 0.00", "C 3.65 0.70 0.00", "C 3.65 -0.70 0.00", "C -3.68 -4.95 0.00", "C -2.45 -5.66 0.00", "C -4.90 -2.83 0.00", "C -3.66 -3.53 0.00", "C -4.89 -1.40 0.00", "C -3.65 0.70 0.00", "C -1.23 -4.94 0.00", "C 0.00 -5.66 0.00", "C -2.43 -2.81 0.00", "C -1.21 -3.51 0.00", "C -3.65 -0.70 0.00", "O -2.45 -1.41 0.00", "O -2.45 1.41 0.00", "C -2.43 2.81 0.00", "C 1.23 -4.94 0.00", "O 0.00 -2.82 0.00", "C 1.21 -3.51 0.00"], "landing_from_above": ["N -1.72 -2.98 1.67", "O 0.01 2.82 0.01", "C 2.50 -2.85 -0.02", "C 3.70 -3.56 -0.19", "O 2.46 -1.46 0.05", "O 2.44 1.42 0.00", "C 3.63 0.70 -0.06", "C 3.64 -0.71 -0.07", "C -3.66 -4.92 0.34", "C -2.43 -5.63 0.34", "C -4.96 -2.79 0.07", "C -3.74 -3.47 0.37", "C -4.98 -1.37 0.00", "C -3.72 0.74 -0.02", "C -1.13 -4.98 0.37", "C 0.06 -5.69 0.06", "C -2.74 -2.64 0.90", "C -0.92 -3.69 0.89", "C -3.79 -0.63 0.17", "O -2.71 -1.29 0.66", "O -2.49 1.41 0.05", "C -2.44 2.79 -0.07", "C 1.30 -5.00 -0.01", "O 0.23 -2.99 0.65", "C 1.35 -3.60 0.16"], "deepest_minimum": ["N 0.09 -2.79 0.08", "O 0.03 2.83 -0.05", "C 2.49 -2.80 -0.05", "C 3.70 -3.53 -0.06", "O 2.50 -1.43 -0.05", "O 2.47 1.41 -0.05", "C 3.67 0.71 -0.05", "C 3.68 -0.70 -0.06", "C -3.65 -4.93 0.04", "C -2.40 -5.65 0.07", "C -4.88 -2.83 -0.04", "C -3.67 -3.53 0.05", "C -4.87 -1.39 -0.03", "C -3.63 0.72 -0.04", "C -1.18 -4.96 0.11", "C 0.04 -5.67 0.04", "C -2.43 -2.76 0.28", "C -1.11 -3.49 0.28", "C -3.63 -0.69 -0.03", "O -2.45 -1.39 -0.08", "O -2.43 1.42 -0.05", "C -2.41 2.80 -0.05", "C 1.27 -4.95 0.01", "O -1.82 -3.01 1.53", "C 1.21 -3.49 0.01"], "top_of_the_path": ["N -1.39 -2.72 0.83", "O 0.02 2.82 0.19", "C 2.53 -2.86 -0.47", "C 3.73 -3.58 -0.36", "O 2.47 -1.47 -0.42", "O 2.44 1.43 -0.14", "C 3.63 0.70 -0.20", "C 3.64 -0.72 -0.29", "C -3.63 -4.89 0.31", "C -2.41 -5.61 0.09", "C -4.99 -2.78 0.47", "C -3.73 -3.44 0.56", "C -5.04 -1.35 0.46", "C -3.75 0.75 0.44", "C -1.12 -4.96 -0.15", "C 0.07 -5.70 -0.41", "C -2.68 -2.58 0.92", "C -0.86 -3.60 0.04", "C -3.88 -0.60 0.75", "O -2.89 -1.29 1.36", "O -2.52 1.41 0.49", "C -2.44 2.78 0.22", "C 1.33 -5.02 -0.50", "O 0.18 -2.98 -0.60", "C 1.37 -3.62 -0.56"]}, "run_times": ["r²SCAN+rVV10 relaxations of the perfect sheet's unit in VASP, at eight lattice constants (2 atoms): 292 s on 8 vCPUs (AMD EPYC).", "r²SCAN+rVV10 relaxation in VASP, with any trials of other spin states, 11 runs (66 to 67 atoms): 544 to 8,627 s each on 16 vCPUs (AMD EPYC, Intel Xeon).", "a search for resting places and paths, by the learned potential PET-MAD-S 1.6 (67 atoms): 1,970 s on 8 vCPUs (AMD EPYC).", "r²SCAN+rVV10 relaxation of one image across its path, in VASP, 26 runs (67 atoms): 943 to 4,300 s each on 16 vCPUs (AMD EPYC, Intel Xeon).", "r²SCAN+rVV10 search for the lowest crossing of two spin states, in VASP (67 atoms): 15,383 s on 16 vCPUs (AMD EPYC).", "r²SCAN+rVV10 search for a saddle in VASP, with the guest's vibrations and any trials of other spin states there, 3 runs (67 atoms): 4,411 to 6,164 s each on 16 vCPUs (AMD EPYC).", "r²SCAN+rVV10 search for a saddle in VASP, which didn't settle (67 atoms): 9,260 s on 16 vCPUs (AMD EPYC).", "single points in VASP, with any trials of other spin states, by r²SCAN+rVV10, rev-vdW-DF2, RPBE+D3(0), 4 runs (66 to 67 atoms): 2,959 to 6,933 s each on 16 vCPUs (AMD EPYC, Intel Xeon).", "single points in VASP, with any trials of other spin states, by r²SCAN+rVV10, HSE06+D3(BJ), 4 runs (66 to 67 atoms): 1,606 to 5,792 s each on 32 vCPUs (AMD EPYC, Intel Xeon).", "single points in VASP, with any trials of other spin states, by r²SCAN+rVV10 (66 atoms): 1,646 s on 16 vCPUs (Intel Xeon).", "the guest's vibrations by finite differences, in r²SCAN+rVV10, in VASP (67 atoms): 1,326 s on 16 vCPUs (AMD EPYC).", "single points in VASP, with any trials of other spin states, by r²SCAN+rVV10, rev-vdW-DF2, RPBE+D3(0), 2 runs (1 to 2 atoms): 185 to 362 s each on 8 vCPUs (AMD EPYC, Intel Xeon).", "single points in VASP, with any trials of other spin states, by r²SCAN+rVV10, HSE06+D3(BJ), 2 runs (1 to 2 atoms): 123 to 265 s each on 8 vCPUs (AMD EPYC, Intel Xeon).", "single points in VASP, with any trials of other spin states, by r²SCAN+rVV10 (1 atoms): 145 s on 8 vCPUs (AMD EPYC).", "r²SCAN+rVV10 relaxation in VASP, with any trials of other spin states (2 atoms): 235 s on 8 vCPUs (AMD EPYC)."]}